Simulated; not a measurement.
{"material": "NbNi₃ on 4H-SiC(000-1)", "family": "contacts to silicon carbide", "design": {"semiconductor": "4H-SiC", "face": "(000-1)", "contact": "NbNi3"}, "name": "NbNi₃ on 4H-SiC(000-1)", "semiconductor": "4H-SiC", "semiconductor_face": "(000-1)", "contact": "NbNi3", "contact_structure": "relaxed from COD 1522733", "contact_space_group": "Pmmn", "spin": "none, so any magnetic order is left out", "terminating_element": null, "segregated_element": null, "method": "Periodic cells of alternating semiconductor and contact, each with two interfaces and its own orientation of the contact, which takes the strain. The learned potential PET-MAD chose each cell's endings and arrangement. Our DFT code then relaxed all but the semiconductor's middle in r²SCAN (PAW, 480 eV). A barrier joins r²SCAN's Fermi level to the bulk's HSE06 band edges through the electrostatic potential in that middle, with spin–orbit coupling in the valence edge. It is the named face's, and the interface energy is the mean of that face's and the opposite one's. The interface energy is against the bulk semiconductor and the strained contact, whose strain energy is the learned potential's, at the chemical potentials given, and against the pure element for any added atoms. A relaxation has settled once its forces are under 0.12 eV/Å and the next step promises under 0.03 eV, or once they are under 0.35 eV/Å and two steps have gained under 0.03 eV.", "check_against_measurements": {"summary": "This method failed its comparison with measurements on such contacts. Against 8 published barriers of cleanly laid or reacted contacts on bare 6H-SiC, it was 0.39 eV off (root mean square), and 0.18 eV too high on average. Seven more, on oxygen-covered 3C-SiC, were 0.71 eV too low. Over all 15, the difference between two contacts was 0.51 eV off, which is worse than the 0.41 eV of predicting none, and had the right sign in only 12 of 23 pairs that differ by 0.2 eV or more. Most compounds, and interface energies, are unchecked. The calculated gaps are 0.11 to 0.14 eV under the measured ones in Hara's thesis (Kyoto University). So these values are this method's, and aren't known to be a real contact's.", "properties": {}}, "notes": ["on this polar face the barrier is rough, as the potential's slope in the semiconductor's middle is followed in a straight line to the face", "every interface is clean and at 0 K; the search lets the outer 3 to 4 Å of each crystal mix, which for a reactive metal can take up most or all of the contact, as that may be only 11 Å thick", "the search is short and can miss the lowest arrangement, and the barriers have no image lowering or band bending", "the k-mesh is shifted to leave out the zone's centre, so states at a band's very edge aren't sampled; a negative barrier means that the Fermi level lies in the band, and its size is rough", "VASP supplied the band edges' small steps from the k-mesh to the true extrema, and the spin–orbit shift", "the search could add or remove outer atoms, so the element that meets the contact needn't be the one that usually ends this face"], "electron_barrier_eV": 1.3, "hole_barrier_eV": 1.83, "hse06_band_gap_eV": 3.14, "interface_energy_J_per_m2": 1.61, "values_are": "means over the cells", "cells_without_a_result": 0, "barrier_standard_error_eV": 0.15, "barrier_standard_error_is": "from these cells' scatter", "chemical_potentials_against_the_elements_eV": {"Si": -0.36, "C": -0.36, "Nb": -0.56, "Ni": -0.19}, "cells": [{"contact_face": "(011)", "contact_strains_percent": [3.9, -3.5], "area_angstrom2": 57.4, "formula": "C63Nb12Ni43Si71", "electron_barrier_eV": 1.66, "hole_barrier_eV": 1.47, "interface_energy_J_per_m2": 1.59, "rough_electron_barrier_at_the_opposite_face_eV": 1.56, "k_mesh": [4, 4, 1], "largest_force_eV_per_angstrom": 0.068, "relaxation_settled": true, "thickest_mixed_layer_angstrom": 0.8, "contact_atoms": 55, "contact_atoms_over_3.6_angstrom_from_the_semiconductors": 29, "structure_from_the_learned_potential": {"lattice_angstrom": [[6.152, 5.327, 0.0], [-7.689, 2.664, 0.0], [1.7, -2.755, 36.261]], "species": ["Ni", "Ni", "Nb", "Nb", "Nb", "Nb", "Ni", "Ni", "Ni", "Ni", "Si", "Ni", "Ni", "Ni", "Ni", "Si", "Si", "Si", "Si", "Si", "Si", "Si", "C", "C", "C", "C", "C", "C", "C", "Si", "Si", "Si", "Si", "Si", "Si", "Si", "C", "C", "C", "C", "C", "C", "C", "Si", "Si", "Si", "Si", "Si", "Si", "Si", "C", "C", "C", "C", "C", "C", "C", "Si", "Si", "Si", "Si", "Si", "Si", "Si", "C", "C", "C", "C", "C", "C", "C", "Si", "Si", "Si", "Si", "Si", "Si", "Si", "C", "C", "C", "C", "C", "C", "C", "Si", "Si", "Si", "Si", "Si", "Si", "Si", "C", "C", "C", "C", "C", "C", "C", "Si", "Si", "Si", "Si", "Si", "Si", "Si", "C", "C", "C", "C", "C", "C", "C", "Si", "Si", "Si", "Si", "Si", "Si", "Si", "C", "C", "C", "C", "C", "C", "C", "Si", "Si", "Si", "Si", "Si", "Si", "Si", "C", "C", "C", "C", "C", "C", "C", "Si", "Si", "Si", "Si", "Si", "Ni", "Si", "Si", "Ni", "Ni", "Ni", "Ni", "Ni", "Ni", "Ni", "Ni", "Ni", "Nb", "Ni", "Nb", "Nb", "Nb", "Ni", "Ni", "Ni", "Ni", "Ni", "Ni", "Ni", "Ni", "Ni", "Ni", "Ni", "Ni", "Nb", "Nb", "Nb", "Nb", "Ni", "Ni", "Ni", "Ni", "Ni", "Ni", "Ni", "Ni", "Ni", "Ni"], "cartesian_positions_angstrom": [[-5.406, 2.773, -14.631], [-1.452, 1.564, -14.326], [-2.947, 3.724, -14.207], [1.007, 2.378, -13.995], [-0.02, 5.809, -13.547], [3.837, 4.545, -13.511], [-3.758, 1.342, -13.334], [-7.522, 2.602, -13.07], [-0.868, 3.448, -12.676], [-2.264, 5.555, -12.505], [-5.314, 2.93, -12.497], [-4.694, 5.113, -12.407], [1.535, 4.385, -12.337], [-1.7, 1.103, -11.916], [-3.145, 3.345, -11.77], [-7.673, 2.664, -10.572], [0.049, 5.273, -10.539], [1.584, 2.705, -10.47], [3.011, 5.317, -10.463], [-3.105, 5.33, -10.377], [-1.49, 2.72, -10.322], [-4.641, 2.639, -10.206], [-1.508, 6.214, -9.882], [-1.531, 0.883, -9.822], [-6.192, 3.58, -9.774], [0.04, 3.561, -9.744], [3.086, 3.572, -9.724], [1.521, 6.194, -9.731], [-3.074, 3.564, -9.673], [-1.523, 6.222, -7.932], [-1.542, 0.883, -7.913], [-6.178, 3.568, -7.878], [0.013, 3.561, -7.863], [3.076, 3.558, -7.853], [1.533, 6.201, -7.855], [-3.077, 3.555, -7.818], [4.629, 4.442, -7.277], [-0.005, 7.111, -7.265], [-1.53, 4.457, -7.258], [-0.02, 1.781, -7.256], [-3.072, 1.765, -7.251], [-4.627, 4.442, -7.241], [1.541, 4.438, -7.226], [-0.007, 1.777, -5.356], [1.539, 4.44, -5.342], [-4.619, 4.441, -5.348], [4.622, 4.442, -5.366], [-3.072, 1.771, -5.352], [-1.533, 4.449, -5.356], [-0.004, 7.107, -5.361], [-6.156, 3.553, -4.723], [3.082, 3.555, -4.723], [-3.074, 3.552, -4.727], [-1.537, 6.219, -4.723], [-1.538, 0.886, -4.722], [-0.002, 3.552, -4.721], [1.536, 6.219, -4.722], [-6.152, 3.552, -2.832], [3.076, 3.552, -2.832], [-3.076, 3.552, -2.832], [-1.538, 6.215, -2.832], [-1.538, 0.888, -2.832], [0.0, 3.552, -2.832], [1.538, 6.215, -2.832], [-4.614, 2.664, -2.209], [-3.076, 5.327, -2.209], [-1.538, 2.664, -2.209], [0.0, 5.327, -2.209], [0.0, 0.0, -2.209], [1.538, 2.664, -2.209], [3.076, 5.327, -2.209], [-4.614, 2.664, -0.315], [-3.076, 5.327, -0.315], [-1.538, 2.664, -0.315], [0.0, 5.327, -0.315], [0.0, 0.0, -0.315], [1.538, 2.664, -0.315], [3.076, 5.327, -0.315], [-6.152, 3.552, 0.315], [3.076, 3.552, 0.315], [-3.076, 3.552, 0.315], [-1.538, 6.215, 0.315], [-1.538, 0.888, 0.315], [0.0, 3.552, 0.315], [1.538, 6.215, 0.315], [-6.152, 3.552, 2.203], [3.076, 3.552, 2.203], [-3.076, 3.552, 2.203], [-1.538, 6.215, 2.203], [-1.538, 0.888, 2.203], [0.0, 3.552, 2.203], [1.538, 6.215, 2.203], [0.0, 1.776, 2.826], [1.538, 4.44, 2.826], [-4.614, 4.44, 2.826], [4.614, 4.44, 2.826], [-3.076, 1.776, 2.826], [-1.538, 4.44, 2.826], [0.0, 7.103, 2.826], [-0.005, 1.776, 4.721], [1.539, 4.438, 4.723], [-4.615, 4.441, 4.726], [4.614, 4.439, 4.723], [-3.076, 1.772, 4.723], [-1.539, 4.442, 4.719], [0.004, 7.102, 4.722], [-6.159, 3.551, 5.349], [3.079, 3.555, 5.363], [-3.074, 3.55, 5.349], [-1.534, 6.219, 5.353], [-1.54, 0.883, 5.361], [-0.005, 3.553, 5.349], [1.542, 6.208, 5.357], [-0.007, 3.555, 7.235], [-3.075, 3.543, 7.235], [-6.164, 3.553, 7.234], [-1.528, 6.215, 7.243], [-1.545, 0.873, 7.255], [1.542, 6.205, 7.253], [3.084, 3.563, 7.259], [-4.626, 2.663, 7.822], [1.531, 2.674, 7.841], [-3.056, 5.322, 7.854], [-1.534, 2.644, 7.868], [-0.0, 5.322, 7.878], [6.142, 5.322, 7.893], [3.079, 5.333, 7.928], [-4.645, 2.631, 9.701], [1.528, 2.681, 9.716], [-3.027, 5.311, 9.739], [-1.544, 2.624, 9.759], [0.023, 5.351, 9.79], [6.143, 5.324, 9.803], [3.058, 5.345, 9.881], [-3.089, 3.507, 10.284], [-6.165, 3.593, 10.31], [3.102, 3.508, 10.33], [-0.029, 3.546, 10.38], [1.513, 6.248, 10.427], [-1.508, 6.217, 10.443], [-1.52, 0.883, 10.533], [-3.464, 3.319, 12.107], [3.276, 3.018, 12.118], [-5.905, 3.718, 12.168], [-0.243, 3.54, 12.242], [-1.149, 6.272, 12.368], [1.171, 6.885, 12.416], [-1.384, 0.862, 12.52], [2.477, 5.223, 13.283], [-2.136, 4.45, 13.421], [1.578, 2.955, 13.482], [4.552, 4.042, 13.511], [-7.12, 2.845, 13.762], [0.217, 4.988, 13.809], [-2.976, 2.01, 13.879], [-0.657, 2.495, 14.258], [-4.482, 3.935, 14.405], [-1.527, 6.1, 15.201], [0.896, 6.917, 15.274], [2.227, 4.632, 15.344], [4.671, 5.638, 15.398], [-2.422, 3.61, 15.949], [1.371, 2.213, 15.982], [-3.818, 5.755, 16.154], [-0.018, 4.405, 16.218], [-7.1, 2.569, 16.837], [-3.277, 1.251, 16.852], [-0.875, 1.942, 17.141], [-4.708, 3.254, 17.11], [-1.76, 5.565, 17.557], [2.065, 4.15, 17.642], [4.476, 4.913, 17.849], [0.622, 6.246, 17.814], [1.22, 1.705, 18.501], [-2.639, 3.06, 18.485], [-4.016, 5.204, 18.679], [-0.206, 3.901, 18.712], [-1.144, 7.306, 19.386], [2.677, 6.001, 19.312], [-1.019, 1.485, 19.572], [-4.87, 2.814, 19.626], [-1.975, 4.954, 20.242], [1.848, 3.545, 20.155], [4.279, 4.281, 20.48], [0.381, 5.632, 20.539], [-2.792, 2.64, 20.938], [1.069, 1.244, 20.996], [-4.235, 4.632, 21.246], [-0.395, 3.308, 21.227]]}, "structure_relaxed_in_r2scan": {"lattice_angstrom": [[6.152, 5.327, 0.0], [-7.689, 2.664, 0.0], [1.738, -2.85, 36.241]], "species": ["Ni", "Ni", "Nb", "Nb", "Nb", "Nb", "Ni", "Ni", "Ni", "Ni", "Si", "Ni", "Ni", "Ni", "Ni", "Si", "Si", "Si", "Si", "Si", "Si", "Si", "C", "C", "C", "C", "C", "C", "C", "Si", "Si", "Si", "Si", "Si", "Si", "Si", "C", "C", "C", "C", "C", "C", "C", "Si", "Si", "Si", "Si", "Si", "Si", "Si", "C", "C", "C", "C", "C", "C", "C", "Si", "Si", "Si", "Si", "Si", "Si", "Si", "C", "C", "C", "C", "C", "C", "C", "Si", "Si", "Si", "Si", "Si", "Si", "Si", "C", "C", "C", "C", "C", "C", "C", "Si", "Si", "Si", "Si", "Si", "Si", "Si", "C", "C", "C", "C", "C", "C", "C", "Si", "Si", "Si", "Si", "Si", "Si", "Si", "C", "C", "C", "C", "C", "C", "C", "Si", "Si", "Si", "Si", "Si", "Si", "Si", "C", "C", "C", "C", "C", "C", "C", "Si", "Si", "Si", "Si", "Si", "Si", "Si", "C", "C", "C", "C", "C", "C", "C", "Si", "Si", "Si", "Si", "Si", "Ni", "Si", "Si", "Ni", "Ni", "Ni", "Ni", "Ni", "Ni", "Ni", "Ni", "Ni", "Nb", "Ni", "Nb", "Nb", "Nb", "Ni", "Ni", "Ni", "Ni", "Ni", "Ni", "Ni", "Ni", "Ni", "Ni", "Ni", "Ni", "Nb", "Nb", "Nb", "Nb", "Ni", "Ni", "Ni", "Ni", "Ni", "Ni", "Ni", "Ni", "Ni", "Ni"], "cartesian_positions_angstrom": [[-5.448, 2.951, -14.564], [-1.519, 1.572, -14.343], [-2.971, 3.764, -14.233], [0.852, 2.467, -14.094], [-0.076, 5.786, -13.545], [3.772, 4.548, -13.505], [-3.782, 1.331, -13.417], [-7.532, 2.603, -13.068], [-0.952, 3.459, -12.692], [-2.393, 5.563, -12.549], [-5.312, 2.708, -12.422], [-4.879, 4.963, -12.686], [1.512, 4.354, -12.329], [-1.731, 1.068, -11.904], [-3.189, 3.362, -11.788], [-7.67, 2.661, -10.545], [0.075, 5.276, -10.519], [1.616, 2.694, -10.488], [3.027, 5.298, -10.45], [-3.084, 5.333, -10.383], [-1.481, 2.713, -10.333], [-4.634, 2.621, -10.18], [-1.489, 6.209, -9.861], [-1.522, 0.88, -9.813], [-6.181, 3.578, -9.767], [0.058, 3.545, -9.749], [3.109, 3.559, -9.727], [1.541, 6.181, -9.707], [-3.061, 3.56, -9.686], [-1.514, 6.219, -7.924], [-1.534, 0.885, -7.906], [-6.17, 3.566, -7.872], [0.023, 3.552, -7.867], [3.091, 3.554, -7.858], [1.544, 6.197, -7.842], [-3.064, 3.553, -7.825], [4.638, 4.442, -7.27], [0.005, 7.109, -7.256], [-1.52, 4.451, -7.255], [-0.01, 1.778, -7.247], [-3.063, 1.767, -7.243], [-4.615, 4.438, -7.241], [1.552, 4.431, -7.223], [-0.003, 1.776, -5.353], [1.544, 4.437, -5.341], [-4.615, 4.439, -5.348], [4.626, 4.441, -5.363], [-3.067, 1.771, -5.349], [-1.529, 4.447, -5.355], [-0.0, 7.105, -5.356], [-6.153, 3.552, -4.721], [3.085, 3.552, -4.722], [-3.07, 3.552, -4.726], [-1.534, 6.217, -4.721], [-1.534, 0.885, -4.719], [0.002, 3.551, -4.719], [1.54, 6.217, -4.721], [-6.152, 3.552, -2.832], [3.076, 3.552, -2.832], [-3.076, 3.552, -2.832], [-1.538, 6.215, -2.832], [-1.538, 0.888, -2.832], [0.0, 3.552, -2.832], [1.538, 6.215, -2.832], [-4.614, 2.664, -2.209], [-3.076, 5.327, -2.209], [-1.538, 2.664, -2.209], [0.0, 5.327, -2.209], [0.0, 0.0, -2.209], [1.538, 2.664, -2.209], [3.076, 5.327, -2.209], [-4.614, 2.664, -0.315], [-3.076, 5.327, -0.315], [-1.538, 2.664, -0.315], [0.0, 5.327, -0.315], [0.0, 0.0, -0.315], [1.538, 2.664, -0.315], [3.076, 5.327, -0.315], [-6.152, 3.552, 0.315], [3.076, 3.552, 0.315], [-3.076, 3.552, 0.315], [-1.538, 6.215, 0.315], [-1.538, 0.888, 0.315], [0.0, 3.552, 0.315], [1.538, 6.215, 0.315], [-6.152, 3.552, 2.203], [3.076, 3.552, 2.203], [-3.076, 3.552, 2.203], [-1.538, 6.215, 2.203], [-1.538, 0.888, 2.203], [0.0, 3.552, 2.203], [1.538, 6.215, 2.203], [0.0, 1.776, 2.826], [1.538, 4.44, 2.826], [-4.614, 4.44, 2.826], [4.614, 4.44, 2.826], [-3.076, 1.776, 2.826], [-1.538, 4.44, 2.826], [0.0, 7.103, 2.826], [-0.005, 1.777, 4.72], [1.539, 4.44, 4.722], [-4.613, 4.443, 4.726], [4.616, 4.443, 4.722], [-3.075, 1.775, 4.722], [-1.537, 4.444, 4.718], [0.004, 7.105, 4.722], [-6.158, 3.555, 5.348], [3.081, 3.559, 5.36], [-3.07, 3.552, 5.349], [-1.533, 6.221, 5.352], [-1.54, 0.887, 5.361], [-0.005, 3.554, 5.348], [1.542, 6.211, 5.356], [-0.006, 3.56, 7.234], [-3.072, 3.548, 7.235], [-6.162, 3.56, 7.233], [-1.527, 6.22, 7.241], [-1.541, 0.881, 7.256], [1.543, 6.212, 7.252], [3.086, 3.569, 7.256], [-4.624, 2.672, 7.821], [1.533, 2.683, 7.837], [-3.055, 5.326, 7.852], [-1.532, 2.651, 7.874], [0.0, 5.327, 7.873], [6.144, 5.329, 7.889], [3.083, 5.339, 7.924], [-4.637, 2.639, 9.698], [1.532, 2.687, 9.711], [-3.028, 5.322, 9.734], [-1.542, 2.637, 9.772], [0.024, 5.363, 9.783], [6.15, 5.334, 9.8], [3.062, 5.355, 9.877], [-3.089, 3.519, 10.304], [-6.157, 3.603, 10.304], [3.104, 3.514, 10.332], [-0.021, 3.558, 10.389], [1.512, 6.26, 10.414], [-1.505, 6.227, 10.435], [-1.512, 0.893, 10.543], [-3.472, 3.312, 12.121], [3.27, 3.027, 12.115], [-5.892, 3.716, 12.152], [-0.19, 3.564, 12.239], [-1.162, 6.278, 12.344], [1.16, 6.891, 12.438], [-1.396, 0.847, 12.519], [2.444, 5.187, 13.261], [-2.153, 4.448, 13.43], [1.586, 2.975, 13.498], [4.583, 4.05, 13.487], [-7.1, 2.85, 13.75], [0.195, 5.026, 13.791], [-2.984, 1.954, 13.873], [-0.666, 2.502, 14.234], [-4.531, 3.878, 14.389], [-1.536, 6.107, 15.225], [0.879, 6.924, 15.281], [2.245, 4.673, 15.344], [4.719, 5.642, 15.387], [-2.443, 3.609, 15.924], [1.382, 2.22, 15.978], [-3.831, 5.735, 16.124], [-0.031, 4.361, 16.17], [-7.099, 2.577, 16.868], [-3.278, 1.243, 16.847], [-0.873, 1.964, 17.098], [-4.711, 3.25, 17.091], [-1.758, 5.543, 17.557], [2.05, 4.154, 17.615], [4.463, 4.893, 17.819], [0.614, 6.225, 17.803], [1.229, 1.722, 18.487], [-2.64, 3.064, 18.463], [-4.027, 5.193, 18.642], [-0.213, 3.867, 18.682], [-1.162, 7.277, 19.374], [2.666, 5.97, 19.288], [-1.047, 1.444, 19.508], [-4.882, 2.773, 19.563], [-1.981, 4.93, 20.206], [1.858, 3.572, 20.157], [4.25, 4.262, 20.444], [0.382, 5.59, 20.521], [-2.812, 2.589, 20.908], [1.044, 1.235, 20.92], [-4.242, 4.592, 21.181], [-0.404, 3.282, 21.199]]}}, {"contact_face": "(001)", "contact_strains_percent": [5.2, -2.7], "area_angstrom2": 65.5, "formula": "C64Nb18Ni54Si72", "electron_barrier_eV": 0.95, "hole_barrier_eV": 2.18, "interface_energy_J_per_m2": 1.63, "rough_electron_barrier_at_the_opposite_face_eV": 1.63, "k_mesh": [6, 2, 1], "largest_force_eV_per_angstrom": 0.066, "relaxation_settled": true, "thickest_mixed_layer_angstrom": 0.0, "contact_atoms": 72, "contact_atoms_over_3.6_angstrom_from_the_semiconductors": 48, "structure_from_the_learned_potential": {"lattice_angstrom": [[4.614, 2.664, 0.0], [-6.152, 10.655, 0.0], [3.207, -1.433, 35.457]], "species": ["Ni", "Ni", "Ni", "Ni", "Ni", "Ni", "Ni", "Ni", "Ni", "Nb", "Nb", "Nb", "Nb", "Nb", "Nb", "Ni", "Ni", "Ni", "Ni", "Ni", "Ni", "Ni", "Ni", "Ni", "Si", "Si", "Si", "Si", "Si", "Si", "Si", "Si", "C", "C", "C", "C", "C", "C", "C", "C", "Si", "Si", "Si", "Si", "Si", "Si", "Si", "Si", "C", "C", "C", "C", "C", "C", "C", "C", "Si", "Si", "Si", "Si", "Si", "Si", "Si", "Si", "C", "C", "C", "C", "C", "C", "C", "C", "Si", "Si", "Si", "Si", "Si", "Si", "Si", "Si", "C", "C", "C", "C", "C", "C", "C", "C", "Si", "Si", "Si", "Si", "Si", "Si", "Si", "Si", "C", "C", "C", "C", "C", "C", "C", "C", "Si", "Si", "Si", "Si", "Si", "Si", "Si", "Si", "C", "C", "C", "C", "C", "C", "C", "C", "Si", "Si", "Si", "Si", "Si", "Si", "Si", "Si", "C", "C", "C", "C", "C", "C", "C", "C", "Si", "Si", "Si", "Si", "Si", "Si", "Si", "Si", "C", "C", "C", "C", "C", "C", "C", "C", "Si", "Si", "Si", "Si", "Si", "Si", "Si", "Si", "Ni", "Ni", "Ni", "Ni", "Ni", "Ni", "Ni", "Nb", "Nb", "Ni", "Ni", "Nb", "Nb", "Nb", "Ni", "Ni", "Nb", "Ni", "Ni", "Ni", "Ni", "Ni", "Ni", "Ni", "Ni", "Ni", "Ni", "Ni", "Ni", "Ni", "Ni", "Ni", "Ni", "Nb", "Nb", "Nb", "Nb", "Nb", "Nb", "Ni", "Ni", "Ni", "Ni", "Ni", "Ni", "Ni", "Ni", "Ni"], "cartesian_positions_angstrom": [[-1.63, 11.296, -15.281], [-3.917, 9.968, -15.266], [2.439, 4.156, -15.272], [0.152, 2.853, -15.263], [-1.91, 6.388, -15.267], [0.361, 7.708, -15.271], [0.247, 5.272, -14.687], [-1.771, 8.832, -14.616], [2.338, 1.749, -14.604], [-2.093, 3.918, -14.457], [-4.077, 7.51, -14.426], [0.065, 0.428, -14.385], [-2.727, 10.644, -13.129], [1.298, 3.552, -13.11], [-0.767, 7.024, -13.11], [-3.064, 5.699, -12.898], [-1.023, 2.215, -12.863], [-5.073, 9.277, -12.796], [-0.814, 4.648, -12.399], [3.448, 2.405, -12.328], [-0.627, 9.467, -12.275], [-2.923, 8.213, -12.243], [1.485, 6.007, -12.091], [1.231, 1.056, -12.107], [-3.053, 5.367, -10.538], [-1.485, 2.644, -10.497], [-3.079, 10.672, -10.43], [-0.024, 10.695, -10.41], [1.568, 2.65, -10.372], [-1.535, 8.013, -10.376], [-0.003, 5.319, -10.37], [-1.549, 13.298, -10.351], [1.566, 6.233, -9.825], [0.018, 8.893, -9.791], [-3.087, 8.896, -9.761], [-1.533, 6.23, -9.772], [0.018, 3.54, -9.762], [3.085, 3.561, -9.74], [-4.615, 11.532, -9.732], [-1.547, 11.544, -9.718], [1.547, 6.223, -7.917], [0.008, 8.883, -7.889], [-1.539, 6.22, -7.882], [0.004, 3.548, -7.87], [-3.079, 8.883, -7.866], [3.075, 3.56, -7.856], [-1.543, 11.54, -7.848], [-4.616, 11.542, -7.849], [0.008, 7.104, -7.274], [-1.538, 4.441, -7.266], [1.536, 4.454, -7.26], [-3.076, 7.106, -7.254], [-1.535, 9.76, -7.249], [-4.615, 9.767, -7.238], [0.0, 1.778, -7.236], [-3.081, 12.435, -7.237], [-3.077, 12.434, -5.346], [-0.001, 1.78, -5.346], [-1.536, 9.764, -5.354], [-4.613, 9.767, -5.346], [0.004, 7.104, -5.368], [-3.075, 7.104, -5.357], [1.536, 4.448, -5.359], [-1.539, 4.442, -5.363], [-1.538, 11.541, -4.719], [1.537, 0.889, -4.716], [0.002, 8.878, -4.723], [-3.075, 8.878, -4.719], [1.538, 6.22, -4.724], [-1.535, 6.217, -4.728], [3.073, 3.556, -4.72], [-0.0, 3.557, -4.723], [-1.538, 11.543, -2.832], [1.538, 0.888, -2.832], [0.0, 8.879, -2.832], [-3.076, 8.879, -2.832], [1.538, 6.215, -2.832], [-1.538, 6.215, -2.832], [3.076, 3.552, -2.832], [0.0, 3.552, -2.832], [0.0, 10.655, -2.209], [-3.076, 10.655, -2.209], [-3.076, 5.327, -2.209], [-1.538, 7.991, -2.209], [-1.538, 2.664, -2.209], [0.0, 5.327, -2.209], [0.0, 0.0, -2.209], [1.538, 2.664, -2.209], [0.0, 10.655, -0.315], [-3.076, 10.655, -0.315], [-3.076, 5.327, -0.315], [-1.538, 7.991, -0.315], [-1.538, 2.664, -0.315], [0.0, 5.327, -0.315], [0.0, 0.0, -0.315], [1.538, 2.664, -0.315], [-1.538, 11.543, 0.315], [1.538, 0.888, 0.315], [0.0, 8.879, 0.315], [-3.076, 8.879, 0.315], [1.538, 6.215, 0.315], [-1.538, 6.215, 0.315], [3.076, 3.552, 0.315], [0.0, 3.552, 0.315], [-1.538, 11.543, 2.203], [1.538, 0.888, 2.203], [0.0, 8.879, 2.203], [-3.076, 8.879, 2.203], [1.538, 6.215, 2.203], [-1.538, 6.215, 2.203], [3.076, 3.552, 2.203], [0.0, 3.552, 2.203], [-3.076, 12.431, 2.826], [0.0, 1.776, 2.826], [-1.538, 9.767, 2.826], [-4.614, 9.767, 2.826], [0.0, 7.103, 2.826], [-3.076, 7.103, 2.826], [1.538, 4.44, 2.826], [-1.538, 4.44, 2.826], [-3.068, 12.426, 4.708], [0.006, 1.778, 4.698], [-1.534, 9.762, 4.738], [-4.612, 9.766, 4.719], [-0.004, 7.111, 4.734], [-3.087, 7.099, 4.724], [1.538, 4.447, 4.705], [-1.54, 4.435, 4.71], [-1.529, 11.537, 5.373], [1.542, 0.894, 5.341], [0.003, 8.883, 5.423], [-3.081, 8.87, 5.367], [1.535, 6.224, 5.364], [-1.551, 6.208, 5.344], [3.078, 3.552, 5.306], [0.007, 3.55, 5.335], [3.076, 3.556, 7.16], [-1.558, 6.192, 7.212], [0.012, 3.536, 7.209], [1.534, 0.905, 7.218], [-3.088, 8.868, 7.25], [1.542, 6.215, 7.254], [-1.53, 11.551, 7.267], [0.002, 8.881, 7.356], [-0.01, 5.309, 7.8], [-1.529, 2.657, 7.799], [-0.006, 0.018, 7.807], [-3.086, 10.657, 7.826], [-1.558, 7.957, 7.864], [1.559, 2.678, 7.852], [-3.062, 5.303, 7.979], [-4.62, 8.022, 7.993], [-0.225, 5.317, 9.64], [4.364, 2.938, 9.653], [3.176, 5.014, 9.652], [-3.257, 10.551, 9.67], [-1.556, 7.655, 9.712], [1.9, 2.903, 9.741], [-4.445, 8.318, 9.944], [-2.797, 5.318, 9.946], [1.361, 4.863, 11.082], [-0.39, 8.762, 11.105], [-2.852, 12.15, 11.102], [-1.05, 3.823, 11.191], [-4.969, 10.637, 11.241], [-3.016, 7.195, 11.321], [3.486, 3.858, 11.928], [-2.692, 9.575, 11.998], [-0.763, 6.289, 12.008], [-0.575, 10.996, 12.061], [1.484, 7.44, 12.084], [1.031, 2.444, 12.1], [2.452, 5.601, 13.468], [-1.676, 12.745, 13.48], [0.128, 4.344, 13.463], [-3.92, 11.365, 13.467], [0.433, 9.207, 13.578], [-1.894, 7.848, 13.664], [2.247, 3.143, 14.237], [-4.015, 9.016, 14.263], [-1.951, 5.439, 14.266], [-1.779, 10.282, 14.266], [0.273, 6.745, 14.269], [0.038, 1.866, 14.287], [-0.73, 8.528, 15.755], [-2.796, 12.068, 15.686], [1.306, 4.968, 15.679], [-3.056, 7.184, 15.75], [-5.122, 10.723, 15.69], [-1.027, 3.622, 15.686], [1.442, 7.413, 16.389], [-0.609, 10.967, 16.385], [3.463, 3.842, 16.369], [-0.864, 6.072, 16.543], [-2.922, 9.638, 16.547], [1.162, 2.517, 16.525], [0.415, 9.193, 17.948], [-1.65, 12.725, 17.909], [2.442, 5.621, 17.901], [-1.887, 7.858, 18.067], [-3.958, 11.402, 18.055], [0.139, 4.29, 18.052], [0.257, 6.722, 18.749], [-1.795, 10.284, 18.76], [2.279, 3.159, 18.725], [-1.996, 5.42, 18.747], [-4.036, 8.992, 18.759], [0.03, 1.86, 18.722]]}, "structure_relaxed_in_r2scan": {"lattice_angstrom": [[4.614, 2.664, 0.0], [-6.152, 10.655, 0.0], [3.197, -1.476, 35.447]], "species": ["Ni", "Ni", "Ni", "Ni", "Ni", "Ni", "Ni", "Ni", "Ni", "Nb", "Nb", "Nb", "Nb", "Nb", "Nb", "Ni", "Ni", "Ni", "Ni", "Ni", "Ni", "Ni", "Ni", "Ni", "Si", "Si", "Si", "Si", "Si", "Si", "Si", "Si", "C", "C", "C", "C", "C", "C", "C", "C", "Si", "Si", "Si", "Si", "Si", "Si", "Si", "Si", "C", "C", "C", "C", "C", "C", "C", "C", "Si", "Si", "Si", "Si", "Si", "Si", "Si", "Si", "C", "C", "C", "C", "C", "C", "C", "C", "Si", "Si", "Si", "Si", "Si", "Si", "Si", "Si", "C", "C", "C", "C", "C", "C", "C", "C", "Si", "Si", "Si", "Si", "Si", "Si", "Si", "Si", "C", "C", "C", "C", "C", "C", "C", "C", "Si", "Si", "Si", "Si", "Si", "Si", "Si", "Si", "C", "C", "C", "C", "C", "C", "C", "C", "Si", "Si", "Si", "Si", "Si", "Si", "Si", "Si", "C", "C", "C", "C", "C", "C", "C", "C", "Si", "Si", "Si", "Si", "Si", "Si", "Si", "Si", "C", "C", "C", "C", "C", "C", "C", "C", "Si", "Si", "Si", "Si", "Si", "Si", "Si", "Si", "Ni", "Ni", "Ni", "Ni", "Ni", "Ni", "Ni", "Nb", "Nb", "Ni", "Ni", "Nb", "Nb", "Nb", "Ni", "Ni", "Nb", "Ni", "Ni", "Ni", "Ni", "Ni", "Ni", "Ni", "Ni", "Ni", "Ni", "Ni", "Ni", "Ni", "Ni", "Ni", "Ni", "Nb", "Nb", "Nb", "Nb", "Nb", "Nb", "Ni", "Ni", "Ni", "Ni", "Ni", "Ni", "Ni", "Ni", "Ni"], "cartesian_positions_angstrom": [[-1.58, 11.343, -15.308], [-3.889, 10.0, -15.285], [2.447, 4.192, -15.291], [0.143, 2.894, -15.274], [-1.904, 6.391, -15.272], [0.369, 7.726, -15.285], [0.256, 5.296, -14.703], [-1.749, 8.868, -14.656], [2.363, 1.785, -14.645], [-2.111, 3.932, -14.492], [-4.046, 7.538, -14.459], [0.09, 0.473, -14.435], [-2.685, 10.698, -13.145], [1.311, 3.551, -13.124], [-0.803, 7.052, -13.112], [-3.045, 5.721, -12.89], [-1.02, 2.248, -12.884], [-5.055, 9.318, -12.926], [-0.821, 4.654, -12.419], [3.504, 2.444, -12.377], [-0.603, 9.527, -12.334], [-2.917, 8.266, -12.271], [1.463, 6.009, -12.143], [1.242, 1.083, -12.189], [-3.068, 5.352, -10.52], [-1.502, 2.634, -10.491], [-3.075, 10.659, -10.455], [-0.022, 10.673, -10.401], [1.554, 2.63, -10.38], [-1.553, 8.012, -10.38], [-0.007, 5.308, -10.381], [-1.542, 13.294, -10.364], [1.558, 6.221, -9.816], [0.011, 8.874, -9.774], [-3.097, 8.89, -9.74], [-1.539, 6.224, -9.776], [0.009, 3.527, -9.761], [3.075, 3.553, -9.748], [-4.613, 11.518, -9.723], [-1.542, 11.536, -9.725], [1.545, 6.214, -7.908], [0.002, 8.874, -7.879], [-1.542, 6.214, -7.881], [-0.001, 3.539, -7.871], [-3.086, 8.876, -7.859], [3.073, 3.551, -7.862], [-1.541, 11.536, -7.854], [-4.617, 11.532, -7.85], [0.004, 7.095, -7.265], [-1.54, 4.436, -7.26], [1.532, 4.443, -7.256], [-3.078, 7.097, -7.244], [-1.539, 9.756, -7.242], [-4.618, 9.76, -7.223], [-0.003, 1.77, -7.233], [-3.081, 12.428, -7.235], [-3.079, 12.429, -5.346], [-0.002, 1.774, -5.346], [-1.538, 9.761, -5.351], [-4.616, 9.763, -5.341], [0.002, 7.099, -5.363], [-3.077, 7.099, -5.352], [1.535, 4.442, -5.358], [-1.54, 4.437, -5.36], [-1.541, 11.538, -4.714], [1.536, 0.886, -4.712], [-0.0, 8.873, -4.72], [-3.076, 8.874, -4.715], [1.538, 6.214, -4.722], [-1.536, 6.212, -4.723], [3.072, 3.552, -4.717], [-0.001, 3.552, -4.721], [-1.538, 11.543, -2.832], [1.538, 0.888, -2.832], [0.0, 8.879, -2.832], [-3.076, 8.879, -2.832], [1.538, 6.215, -2.832], [-1.538, 6.215, -2.832], [3.076, 3.552, -2.832], [0.0, 3.552, -2.832], [0.0, 10.655, -2.209], [-3.076, 10.655, -2.209], [-3.076, 5.327, -2.209], [-1.538, 7.991, -2.209], [-1.538, 2.664, -2.209], [0.0, 5.327, -2.209], [0.0, 0.0, -2.209], [1.538, 2.664, -2.209], [0.0, 10.655, -0.315], [-3.076, 10.655, -0.315], [-3.076, 5.327, -0.315], [-1.538, 7.991, -0.315], [-1.538, 2.664, -0.315], [0.0, 5.327, -0.315], [0.0, 0.0, -0.315], [1.538, 2.664, -0.315], [-1.538, 11.543, 0.315], [1.538, 0.888, 0.315], [0.0, 8.879, 0.315], [-3.076, 8.879, 0.315], [1.538, 6.215, 0.315], [-1.538, 6.215, 0.315], [3.076, 3.552, 0.315], [0.0, 3.552, 0.315], [-1.538, 11.543, 2.203], [1.538, 0.888, 2.203], [0.0, 8.879, 2.203], [-3.076, 8.879, 2.203], [1.538, 6.215, 2.203], [-1.538, 6.215, 2.203], [3.076, 3.552, 2.203], [0.0, 3.552, 2.203], [-3.076, 12.431, 2.826], [0.0, 1.776, 2.826], [-1.538, 9.767, 2.826], [-4.614, 9.767, 2.826], [0.0, 7.103, 2.826], [-3.076, 7.103, 2.826], [1.538, 4.44, 2.826], [-1.538, 4.44, 2.826], [-3.071, 12.429, 4.709], [0.004, 1.784, 4.699], [-1.535, 9.765, 4.741], [-4.618, 9.771, 4.718], [-0.004, 7.115, 4.74], [-3.089, 7.101, 4.726], [1.534, 4.452, 4.708], [-1.542, 4.441, 4.716], [-1.532, 11.541, 5.369], [1.537, 0.9, 5.337], [0.002, 8.887, 5.428], [-3.088, 8.874, 5.355], [1.533, 6.229, 5.368], [-1.553, 6.216, 5.352], [3.076, 3.557, 5.298], [0.004, 3.555, 5.336], [3.074, 3.561, 7.153], [-1.564, 6.206, 7.229], [0.007, 3.545, 7.215], [1.526, 0.914, 7.216], [-3.103, 8.876, 7.235], [1.543, 6.223, 7.266], [-1.538, 11.561, 7.268], [-0.002, 8.887, 7.373], [-0.018, 5.323, 7.81], [-1.531, 2.659, 7.795], [-0.01, 0.026, 7.797], [-3.098, 10.66, 7.812], [-1.578, 7.976, 7.867], [1.557, 2.687, 7.849], [-3.058, 5.31, 7.998], [-4.629, 8.033, 7.998], [-0.186, 5.308, 9.64], [4.359, 2.937, 9.65], [3.173, 5.001, 9.649], [-3.205, 10.546, 9.644], [-1.677, 7.884, 9.729], [1.922, 2.905, 9.72], [-4.437, 8.278, 9.942], [-2.752, 5.356, 9.946], [1.386, 4.818, 11.076], [-0.284, 8.757, 11.053], [-2.853, 12.155, 11.08], [-1.051, 3.837, 11.159], [-4.915, 10.564, 11.172], [-2.981, 7.185, 11.365], [3.455, 3.806, 11.94], [-2.563, 9.585, 11.896], [-0.68, 6.356, 11.904], [-0.509, 10.975, 12.065], [1.528, 7.457, 12.08], [0.951, 2.366, 12.019], [2.457, 5.583, 13.478], [-1.66, 12.72, 13.482], [0.129, 4.331, 13.396], [-3.904, 11.33, 13.397], [0.438, 9.179, 13.591], [-1.887, 7.829, 13.649], [2.227, 3.105, 14.202], [-3.99, 9.014, 14.243], [-1.916, 5.427, 14.248], [-1.767, 10.263, 14.244], [0.284, 6.726, 14.246], [0.034, 1.838, 14.265], [-0.727, 8.508, 15.74], [-2.8, 12.049, 15.659], [1.301, 4.937, 15.659], [-3.039, 7.175, 15.743], [-5.106, 10.71, 15.673], [-1.014, 3.607, 15.672], [1.449, 7.399, 16.355], [-0.599, 10.949, 16.351], [3.461, 3.821, 16.334], [-0.85, 6.056, 16.512], [-2.909, 9.629, 16.513], [1.163, 2.497, 16.493], [0.436, 9.184, 17.929], [-1.653, 12.705, 17.881], [2.435, 5.602, 17.88], [-1.87, 7.851, 18.037], [-3.958, 11.387, 18.021], [0.14, 4.267, 18.023], [0.276, 6.712, 18.712], [-1.774, 10.28, 18.72], [2.285, 3.146, 18.686], [-1.991, 5.398, 18.707], [-4.038, 8.979, 18.711], [0.01, 1.834, 18.686]]}}, {"contact_face": "(101)", "contact_strains_percent": [5.2, -0.4], "area_angstrom2": 32.8, "formula": "C32Nb8Ni28Si36", "electron_barrier_eV": 1.3, "hole_barrier_eV": 1.83, "interface_energy_J_per_m2": 1.68, "rough_electron_barrier_at_the_opposite_face_eV": 1.53, "k_mesh": [6, 4, 1], "largest_force_eV_per_angstrom": 0.056, "relaxation_settled": true, "thickest_mixed_layer_angstrom": 0.0, "contact_atoms": 36, "contact_atoms_over_3.6_angstrom_from_the_semiconductors": 22, "structure_from_the_learned_potential": {"lattice_angstrom": [[4.614, 2.664, 0.0], [-3.076, 5.327, 0.0], [2.578, 0.255, 35.364]], "species": ["Ni", "Ni", "Nb", "Ni", "Nb", "Ni", "Ni", "Ni", "Ni", "Ni", "Si", "Si", "Si", "Si", "C", "C", "C", "C", "Si", "Si", "Si", "Si", "C", "C", "C", "C", "Si", "Si", "Si", "Si", "C", "C", "C", "C", "Si", "Si", "Si", "Si", "C", "C", "C", "C", "Si", "Si", "Si", "Si", "C", "C", "C", "C", "Si", "Si", "Si", "Si", "C", "C", "C", "C", "Si", "Si", "Si", "Si", "C", "C", "C", "C", "Si", "Si", "Si", "Si", "C", "C", "C", "C", "Si", "Si", "Si", "Si", "Ni", "Ni", "Ni", "Ni", "Nb", "Ni", "Ni", "Nb", "Ni", "Ni", "Ni", "Ni", "Nb", "Ni", "Ni", "Nb", "Ni", "Ni", "Ni", "Ni", "Nb", "Ni", "Ni", "Nb", "Ni", "Ni"], "cartesian_positions_angstrom": [[-1.089, 5.134, -14.954], [1.224, 6.477, -14.874], [1.116, 4.081, -13.972], [-1.321, 2.804, -13.873], [0.067, 0.552, -13.434], [2.381, 1.807, -13.414], [-0.827, 4.847, -12.514], [1.489, 6.135, -12.203], [0.278, 2.683, -12.074], [2.732, 3.798, -11.953], [0.031, 0.041, -10.522], [-0.012, 5.317, -10.44], [-1.535, 2.719, -10.381], [1.567, 2.63, -10.275], [1.525, 6.255, -9.814], [3.102, 3.569, -9.77], [0.014, 3.556, -9.739], [-1.52, 6.191, -9.738], [1.53, 6.23, -7.898], [3.084, 3.562, -7.874], [-1.537, 6.204, -7.86], [0.001, 3.552, -7.849], [1.54, 4.452, -7.266], [3.075, 1.782, -7.262], [-1.545, 4.433, -7.248], [0.004, 1.774, -7.245], [0.001, 7.107, -5.357], [0.001, 1.776, -5.349], [1.54, 4.446, -5.357], [-1.541, 4.438, -5.35], [1.536, 6.218, -4.722], [1.54, 0.888, -4.725], [3.075, 3.554, -4.724], [0.001, 3.554, -4.726], [1.538, 6.215, -2.832], [1.538, 0.888, -2.832], [3.076, 3.552, -2.832], [0.0, 3.552, -2.832], [3.076, 5.327, -2.209], [0.0, 5.327, -2.209], [0.0, 0.0, -2.209], [1.538, 2.664, -2.209], [3.076, 5.327, -0.315], [0.0, 5.327, -0.315], [0.0, 0.0, -0.315], [1.538, 2.664, -0.315], [1.538, 6.215, 0.315], [1.538, 0.888, 0.315], [3.076, 3.552, 0.315], [0.0, 3.552, 0.315], [1.538, 6.215, 2.203], [1.538, 0.888, 2.203], [3.076, 3.552, 2.203], [0.0, 3.552, 2.203], [0.0, 7.103, 2.826], [0.0, 1.776, 2.826], [1.538, 4.44, 2.826], [-1.538, 4.44, 2.826], [-0.005, 7.102, 4.709], [0.005, 1.777, 4.727], [1.537, 4.439, 4.711], [-1.538, 4.435, 4.724], [1.521, 6.211, 5.343], [1.547, 0.88, 5.369], [3.073, 3.548, 5.343], [0.009, 3.56, 5.371], [3.075, 3.552, 7.22], [1.505, 6.212, 7.222], [-1.521, 6.197, 7.261], [0.013, 3.567, 7.268], [-1.546, 2.667, 7.768], [-0.012, 0.008, 7.824], [1.554, 2.646, 7.867], [0.001, 5.326, 7.999], [-1.716, 2.986, 9.571], [-2.917, 5.07, 9.672], [1.602, 2.574, 9.741], [0.026, 5.316, 10.059], [1.98, 4.35, 11.047], [-0.133, 3.13, 11.048], [3.266, 2.174, 11.272], [1.1, 0.93, 11.281], [-2.219, 3.855, 12.327], [0.071, 5.214, 12.449], [-0.888, 1.546, 12.828], [1.382, 2.941, 13.08], [0.485, 7.226, 13.85], [-1.879, 5.862, 13.854], [1.702, 5.072, 14.383], [-0.62, 3.732, 14.385], [-0.747, 1.302, 15.379], [1.518, 2.711, 15.517], [-2.551, 4.427, 15.858], [-0.277, 5.817, 15.942], [1.905, 4.748, 16.898], [-0.439, 3.392, 16.9], [3.129, 2.552, 17.441], [0.848, 1.236, 17.442], [-2.373, 4.14, 18.393], [-0.122, 5.54, 18.481], [-1.105, 1.918, 18.863], [1.154, 3.322, 18.958], [3.353, 2.256, 19.93], [1.009, 0.887, 19.943]]}, "structure_relaxed_in_r2scan": {"lattice_angstrom": [[4.614, 2.664, 0.0], [-3.076, 5.327, 0.0], [2.557, 0.287, 35.41]], "species": ["Ni", "Ni", "Nb", "Ni", "Nb", "Ni", "Ni", "Ni", "Ni", "Ni", "Si", "Si", "Si", "Si", "C", "C", "C", "C", "Si", "Si", "Si", "Si", "C", "C", "C", "C", "Si", "Si", "Si", "Si", "C", "C", "C", "C", "Si", "Si", "Si", "Si", "C", "C", "C", "C", "Si", "Si", "Si", "Si", "C", "C", "C", "C", "Si", "Si", "Si", "Si", "C", "C", "C", "C", "Si", "Si", "Si", "Si", "C", "C", "C", "C", "Si", "Si", "Si", "Si", "C", "C", "C", "C", "Si", "Si", "Si", "Si", "Ni", "Ni", "Ni", "Ni", "Nb", "Ni", "Ni", "Nb", "Ni", "Ni", "Ni", "Ni", "Nb", "Ni", "Ni", "Nb", "Ni", "Ni", "Ni", "Ni", "Nb", "Ni", "Ni", "Nb", "Ni", "Ni"], "cartesian_positions_angstrom": [[-1.04, 5.06, -14.994], [1.245, 6.387, -14.957], [1.156, 4.018, -14.009], [-1.28, 2.734, -13.918], [0.101, 0.41, -13.472], [2.44, 1.706, -13.454], [-0.825, 4.723, -12.504], [1.47, 5.983, -12.328], [0.373, 2.52, -12.203], [2.779, 3.762, -11.956], [0.032, 0.055, -10.542], [-0.012, 5.336, -10.439], [-1.537, 2.755, -10.403], [1.522, 2.664, -10.293], [1.52, 6.275, -9.799], [3.082, 3.59, -9.79], [-0.004, 3.587, -9.703], [-1.531, 6.221, -9.743], [1.524, 6.244, -7.892], [3.072, 3.576, -7.888], [-1.545, 6.22, -7.867], [-0.013, 3.567, -7.836], [1.532, 4.463, -7.257], [3.065, 1.798, -7.257], [-1.555, 4.451, -7.234], [-0.008, 1.783, -7.241], [-0.004, 7.114, -5.357], [-0.006, 1.78, -5.35], [1.536, 4.452, -5.356], [-1.547, 4.448, -5.347], [1.532, 6.224, -4.719], [1.536, 0.896, -4.72], [3.07, 3.559, -4.72], [-0.002, 3.559, -4.723], [1.538, 6.215, -2.832], [1.538, 0.888, -2.832], [3.076, 3.552, -2.832], [0.0, 3.552, -2.832], [3.076, 5.327, -2.209], [0.0, 5.327, -2.209], [0.0, 0.0, -2.209], [1.538, 2.664, -2.209], [3.076, 5.327, -0.315], [0.0, 5.327, -0.315], [0.0, 0.0, -0.315], [1.538, 2.664, -0.315], [1.538, 6.215, 0.315], [1.538, 0.888, 0.315], [3.076, 3.552, 0.315], [0.0, 3.552, 0.315], [1.538, 6.215, 2.203], [1.538, 0.888, 2.203], [3.076, 3.552, 2.203], [0.0, 3.552, 2.203], [0.0, 7.103, 2.826], [0.0, 1.776, 2.826], [1.538, 4.44, 2.826], [-1.538, 4.44, 2.826], [-0.007, 7.108, 4.71], [0.002, 1.779, 4.732], [1.536, 4.443, 4.712], [-1.536, 4.439, 4.727], [1.52, 6.219, 5.335], [1.548, 0.885, 5.364], [3.07, 3.555, 5.344], [0.012, 3.563, 5.37], [3.073, 3.566, 7.23], [1.509, 6.228, 7.213], [-1.518, 6.207, 7.26], [0.017, 3.57, 7.273], [-1.55, 2.686, 7.768], [-0.011, 0.024, 7.816], [1.558, 2.649, 7.88], [0.008, 5.334, 7.984], [-1.744, 3.031, 9.563], [-2.935, 5.078, 9.658], [1.615, 2.554, 9.749], [0.04, 5.303, 10.044], [2.005, 4.359, 11.041], [-0.146, 3.128, 11.032], [3.279, 2.181, 11.289], [1.098, 0.919, 11.281], [-2.206, 3.837, 12.401], [0.081, 5.209, 12.439], [-0.875, 1.533, 12.831], [1.367, 2.97, 13.081], [0.453, 7.226, 13.864], [-1.855, 5.891, 13.861], [1.708, 5.079, 14.41], [-0.623, 3.734, 14.409], [-0.733, 1.287, 15.383], [1.537, 2.683, 15.522], [-2.544, 4.424, 15.861], [-0.269, 5.812, 15.964], [1.91, 4.724, 16.903], [-0.419, 3.378, 16.902], [3.164, 2.534, 17.447], [0.849, 1.201, 17.446], [-2.361, 4.104, 18.387], [-0.103, 5.502, 18.492], [-1.082, 1.883, 18.857], [1.184, 3.286, 18.956], [3.363, 2.211, 19.955], [1.031, 0.856, 19.948]]}}, {"contact_face": "(100)", "contact_strains_percent": [5.2, 2.3], "area_angstrom2": 49.2, "formula": "C48Nb16Ni49Si53", "electron_barrier_eV": 1.29, "hole_barrier_eV": 1.85, "interface_energy_J_per_m2": 1.54, "rough_electron_barrier_at_the_opposite_face_eV": 1.66, "k_mesh": [6, 4, 1], "largest_force_eV_per_angstrom": 0.09, "relaxation_settled": true, "thickest_mixed_layer_angstrom": 0.2, "contact_atoms": 65, "contact_atoms_over_3.6_angstrom_from_the_semiconductors": 48, "structure_from_the_learned_potential": {"lattice_angstrom": [[4.614, 2.664, 0.0], [-4.614, 7.991, 0.0], [-2.789, 2.4, 38.406]], "species": ["Ni", "Nb", "Ni", "Nb", "Ni", "Ni", "Ni", "Ni", "Ni", "Ni", "Nb", "Nb", "Ni", "Ni", "Ni", "Ni", "Si", "Si", "Si", "Si", "Si", "Si", "C", "C", "C", "C", "C", "C", "Si", "Si", "Si", "Si", "Si", "Si", "C", "C", "C", "C", "C", "C", "Si", "Si", "Si", "Si", "Si", "Si", "C", "C", "C", "C", "C", "C", "Si", "Si", "Si", "Si", "Si", "Si", "C", "C", "C", "C", "C", "C", "Si", "Si", "Si", "Si", "Si", "Si", "C", "C", "C", "C", "C", "C", "Si", "Si", "Si", "Si", "Si", "Si", "C", "C", "C", "C", "C", "C", "Si", "Si", "Si", "Si", "Si", "Si", "C", "C", "C", "C", "C", "C", "Si", "Si", "Si", "Si", "Si", "Si", "C", "C", "C", "C", "C", "C", "Ni", "Si", "Si", "Si", "Si", "Si", "Ni", "Ni", "Ni", "Ni", "Ni", "Nb", "Nb", "Ni", "Ni", "Ni", "Ni", "Ni", "Ni", "Ni", "Nb", "Nb", "Ni", "Ni", "Ni", "Ni", "Ni", "Ni", "Nb", "Nb", "Ni", "Ni", "Ni", "Ni", "Ni", "Ni", "Nb", "Nb", "Ni", "Ni", "Ni", "Ni", "Ni", "Ni", "Nb", "Nb", "Ni", "Ni", "Ni", "Ni", "Ni", "Ni", "Nb", "Nb"], "cartesian_positions_angstrom": [[0.127, 8.124, -14.642], [-2.248, 6.986, -14.584], [-2.172, 4.252, -14.629], [0.058, 2.936, -14.554], [2.446, 4.175, -14.592], [2.378, 1.575, -14.594], [0.037, 5.56, -14.597], [0.107, 0.289, -14.555], [-3.013, 5.442, -12.685], [1.747, 2.872, -12.606], [-0.569, 9.403, -12.613], [1.634, 5.577, -12.598], [-0.695, 4.246, -12.526], [-0.73, 6.812, -12.504], [-0.676, 1.527, -12.464], [-2.962, 8.277, -12.454], [1.53, 7.997, -10.481], [-1.586, 7.955, -10.432], [-0.057, 5.297, -10.421], [1.572, 2.698, -10.396], [-1.431, 2.638, -10.398], [0.01, 0.107, -10.388], [1.547, 6.189, -9.873], [-0.028, 8.908, -9.862], [-1.565, 6.203, -9.752], [1.552, 0.917, -9.732], [0.029, 3.556, -9.708], [3.09, 3.571, -9.681], [-0.011, 8.894, -7.919], [1.543, 6.204, -7.923], [-1.549, 6.212, -7.879], [-3.072, 8.888, -7.854], [0.009, 3.554, -7.844], [3.083, 3.56, -7.826], [0.004, 7.108, -7.298], [-3.086, 7.102, -7.264], [-1.548, 4.435, -7.262], [-1.532, 9.765, -7.24], [1.539, 4.452, -7.237], [0.009, 1.781, -7.22], [-1.533, 9.764, -5.349], [0.004, 1.779, -5.338], [0.003, 7.106, -5.377], [-3.08, 7.103, -5.362], [1.537, 4.45, -5.348], [-1.543, 4.439, -5.361], [0.003, 8.876, -4.723], [1.541, 0.886, -4.718], [1.534, 6.222, -4.722], [-1.536, 6.218, -4.734], [3.074, 3.552, -4.717], [-0.001, 3.557, -4.719], [0.0, 8.879, -2.832], [1.538, 0.888, -2.832], [1.538, 6.215, -2.832], [-1.538, 6.215, -2.832], [3.076, 3.552, -2.832], [0.0, 3.552, -2.832], [-3.076, 5.327, -2.209], [-1.538, 7.991, -2.209], [-1.538, 2.664, -2.209], [0.0, 5.327, -2.209], [0.0, 0.0, -2.209], [1.538, 2.664, -2.209], [-3.076, 5.327, -0.315], [-1.538, 7.991, -0.315], [-1.538, 2.664, -0.315], [0.0, 5.327, -0.315], [0.0, 0.0, -0.315], [1.538, 2.664, -0.315], [0.0, 8.879, 0.315], [1.538, 0.888, 0.315], [1.538, 6.215, 0.315], [-1.538, 6.215, 0.315], [3.076, 3.552, 0.315], [0.0, 3.552, 0.315], [0.0, 8.879, 2.203], [1.538, 0.888, 2.203], [1.538, 6.215, 2.203], [-1.538, 6.215, 2.203], [3.076, 3.552, 2.203], [0.0, 3.552, 2.203], [-1.538, 9.767, 2.826], [0.0, 1.776, 2.826], [0.0, 7.103, 2.826], [-3.076, 7.103, 2.826], [1.538, 4.44, 2.826], [-1.538, 4.44, 2.826], [-1.541, 9.769, 4.721], [-0.005, 1.771, 4.73], [-0.001, 7.1, 4.71], [-3.074, 7.101, 4.722], [1.543, 4.438, 4.718], [-1.538, 4.446, 4.713], [-0.01, 8.877, 5.328], [1.539, 0.89, 5.37], [1.542, 6.211, 5.328], [-1.532, 6.218, 5.361], [3.069, 3.545, 5.398], [0.002, 3.553, 5.349], [1.542, 6.249, 7.202], [-0.0, 3.568, 7.223], [0.018, 8.859, 7.204], [-3.073, 8.873, 7.257], [-1.549, 6.203, 7.261], [3.07, 3.544, 7.31], [-3.075, 5.327, 7.803], [-1.542, 2.689, 7.847], [-4.599, 7.962, 7.856], [0.03, 5.336, 7.853], [-1.531, 7.986, 7.886], [1.5, 2.66, 7.931], [0.856, 7.981, 9.606], [-1.46, 2.815, 9.708], [-4.321, 7.747, 9.708], [0.234, 5.517, 9.72], [1.03, 2.551, 9.786], [-1.434, 7.894, 9.794], [-0.299, 4.0, 11.305], [1.842, 5.287, 11.433], [-0.444, 9.228, 11.45], [-0.39, 6.69, 11.475], [-2.779, 7.948, 11.517], [-2.574, 5.29, 11.605], [-0.428, 1.312, 11.638], [2.018, 2.515, 11.682], [-1.213, 2.788, 13.519], [1.136, 6.583, 13.535], [-3.518, 6.646, 13.548], [-1.02, 5.278, 13.542], [3.479, 2.499, 13.606], [1.201, 1.222, 13.617], [1.218, 3.878, 13.629], [-1.149, 7.887, 13.652], [-0.358, 9.325, 15.65], [1.934, 5.356, 15.609], [-2.76, 7.947, 15.649], [-0.432, 3.984, 15.617], [1.978, 2.519, 15.635], [-0.331, 6.543, 15.633], [-0.437, 1.365, 15.617], [-2.709, 5.341, 15.617], [3.458, 2.576, 17.674], [1.149, 6.573, 17.671], [1.193, 1.27, 17.673], [-1.099, 5.27, 17.674], [-3.501, 6.687, 17.682], [-1.199, 2.713, 17.665], [-1.122, 7.892, 17.691], [1.191, 3.897, 17.675], [-0.37, 9.334, 19.72], [1.936, 5.343, 19.716], [-2.748, 7.967, 19.716], [-0.428, 3.974, 19.719], [1.973, 2.536, 19.72], [-0.328, 6.529, 19.725], [-0.42, 1.355, 19.719], [-2.718, 5.341, 19.725], [3.467, 2.58, 21.759], [1.151, 6.575, 21.777], [1.194, 1.264, 21.758], [-1.108, 5.272, 21.775], [-3.494, 6.687, 21.759], [-1.206, 2.718, 21.77], [-1.131, 7.892, 21.759], [1.194, 3.911, 21.758]]}, "structure_relaxed_in_r2scan": {"lattice_angstrom": [[4.614, 2.664, 0.0], [-4.614, 7.991, 0.0], [-2.799, 2.373, 38.422]], "species": ["Ni", "Nb", "Ni", "Nb", "Ni", "Ni", "Ni", "Ni", "Ni", "Ni", "Nb", "Nb", "Ni", "Ni", "Ni", "Ni", "Si", "Si", "Si", "Si", "Si", "Si", "C", "C", "C", "C", "C", "C", "Si", "Si", "Si", "Si", "Si", "Si", "C", "C", "C", "C", "C", "C", "Si", "Si", "Si", "Si", "Si", "Si", "C", "C", "C", "C", "C", "C", "Si", "Si", "Si", "Si", "Si", "Si", "C", "C", "C", "C", "C", "C", "Si", "Si", "Si", "Si", "Si", "Si", "C", "C", "C", "C", "C", "C", "Si", "Si", "Si", "Si", "Si", "Si", "C", "C", "C", "C", "C", "C", "Si", "Si", "Si", "Si", "Si", "Si", "C", "C", "C", "C", "C", "C", "Si", "Si", "Si", "Si", "Si", "Si", "C", "C", "C", "C", "C", "C", "Ni", "Si", "Si", "Si", "Si", "Si", "Ni", "Ni", "Ni", "Ni", "Ni", "Nb", "Nb", "Ni", "Ni", "Ni", "Ni", "Ni", "Ni", "Ni", "Nb", "Nb", "Ni", "Ni", "Ni", "Ni", "Ni", "Ni", "Nb", "Nb", "Ni", "Ni", "Ni", "Ni", "Ni", "Ni", "Nb", "Nb", "Ni", "Ni", "Ni", "Ni", "Ni", "Ni", "Nb", "Nb", "Ni", "Ni", "Ni", "Ni", "Ni", "Ni", "Nb", "Nb"], "cartesian_positions_angstrom": [[0.131, 8.176, -14.666], [-2.249, 7.019, -14.615], [-2.167, 4.285, -14.641], [0.075, 2.962, -14.563], [2.442, 4.212, -14.6], [2.39, 1.604, -14.61], [0.063, 5.594, -14.62], [0.1, 0.308, -14.563], [-2.997, 5.482, -12.687], [1.759, 2.914, -12.611], [-0.57, 9.433, -12.622], [1.639, 5.612, -12.601], [-0.683, 4.329, -12.575], [-0.746, 6.867, -12.574], [-0.669, 1.586, -12.475], [-2.954, 8.299, -12.485], [1.515, 7.978, -10.477], [-1.6, 7.939, -10.44], [-0.059, 5.261, -10.437], [1.586, 2.684, -10.39], [-1.421, 2.604, -10.4], [0.009, 0.105, -10.39], [1.544, 6.166, -9.881], [-0.039, 8.89, -9.858], [-1.567, 6.184, -9.76], [1.552, 0.904, -9.711], [0.032, 3.532, -9.696], [3.091, 3.552, -9.649], [-0.021, 8.886, -7.918], [1.543, 6.187, -7.927], [-1.551, 6.2, -7.887], [-3.076, 8.878, -7.844], [0.007, 3.538, -7.84], [3.083, 3.549, -7.809], [0.003, 7.097, -7.299], [-3.089, 7.09, -7.259], [-1.549, 4.425, -7.259], [-1.536, 9.754, -7.222], [1.536, 4.442, -7.226], [0.007, 1.771, -7.201], [-1.534, 9.758, -5.341], [0.004, 1.774, -5.331], [0.004, 7.101, -5.377], [-3.081, 7.094, -5.36], [1.535, 4.444, -5.344], [-1.546, 4.434, -5.361], [0.002, 8.87, -4.72], [1.54, 0.879, -4.712], [1.534, 6.217, -4.719], [-1.536, 6.213, -4.733], [3.073, 3.548, -4.711], [-0.004, 3.554, -4.714], [0.0, 8.879, -2.832], [1.538, 0.888, -2.832], [1.538, 6.215, -2.832], [-1.538, 6.215, -2.832], [3.076, 3.552, -2.832], [0.0, 3.552, -2.832], [-3.076, 5.327, -2.209], [-1.538, 7.991, -2.209], [-1.538, 2.664, -2.209], [0.0, 5.327, -2.209], [0.0, 0.0, -2.209], [1.538, 2.664, -2.209], [-3.076, 5.327, -0.315], [-1.538, 7.991, -0.315], [-1.538, 2.664, -0.315], [0.0, 5.327, -0.315], [0.0, 0.0, -0.315], [1.538, 2.664, -0.315], [0.0, 8.879, 0.315], [1.538, 0.888, 0.315], [1.538, 6.215, 0.315], [-1.538, 6.215, 0.315], [3.076, 3.552, 0.315], [0.0, 3.552, 0.315], [0.0, 8.879, 2.203], [1.538, 0.888, 2.203], [1.538, 6.215, 2.203], [-1.538, 6.215, 2.203], [3.076, 3.552, 2.203], [0.0, 3.552, 2.203], [-1.538, 9.767, 2.826], [0.0, 1.776, 2.826], [0.0, 7.103, 2.826], [-3.076, 7.103, 2.826], [1.538, 4.44, 2.826], [-1.538, 4.44, 2.826], [-1.538, 9.773, 4.724], [-0.002, 1.776, 4.735], [0.004, 7.106, 4.711], [-3.07, 7.107, 4.726], [1.547, 4.441, 4.719], [-1.534, 4.449, 4.714], [-0.005, 8.883, 5.332], [1.544, 0.899, 5.375], [1.546, 6.216, 5.324], [-1.528, 6.224, 5.354], [3.073, 3.549, 5.395], [0.008, 3.559, 5.345], [1.549, 6.254, 7.203], [0.002, 3.581, 7.221], [0.026, 8.873, 7.213], [-3.073, 8.887, 7.27], [-1.542, 6.218, 7.257], [3.076, 3.557, 7.314], [-3.062, 5.334, 7.793], [-1.532, 2.701, 7.839], [-4.593, 7.976, 7.861], [0.033, 5.35, 7.839], [-1.528, 7.999, 7.891], [1.5, 2.681, 7.949], [0.813, 8.0, 9.58], [-1.463, 2.763, 9.697], [-4.348, 7.71, 9.706], [0.232, 5.522, 9.696], [1.031, 2.664, 9.8], [-1.434, 7.863, 9.794], [-0.338, 4.002, 11.273], [1.817, 5.267, 11.392], [-0.45, 9.206, 11.455], [-0.436, 6.661, 11.452], [-2.798, 7.922, 11.483], [-2.602, 5.27, 11.543], [-0.419, 1.286, 11.625], [2.02, 2.494, 11.672], [-1.208, 2.734, 13.527], [1.142, 6.579, 13.515], [-3.501, 6.618, 13.536], [-1.07, 5.26, 13.519], [3.49, 2.506, 13.603], [1.195, 1.206, 13.611], [1.203, 3.878, 13.604], [-1.144, 7.878, 13.646], [-0.361, 9.308, 15.647], [1.919, 5.33, 15.606], [-2.749, 7.932, 15.643], [-0.423, 3.973, 15.612], [1.971, 2.526, 15.626], [-0.34, 6.535, 15.622], [-0.439, 1.361, 15.619], [-2.713, 5.324, 15.608], [3.461, 2.575, 17.669], [1.144, 6.569, 17.668], [1.187, 1.262, 17.667], [-1.11, 5.267, 17.671], [-3.501, 6.674, 17.681], [-1.205, 2.708, 17.664], [-1.127, 7.886, 17.686], [1.19, 3.89, 17.667], [-0.375, 9.315, 19.717], [1.931, 5.331, 19.717], [-2.746, 7.956, 19.72], [-0.416, 3.967, 19.716], [1.973, 2.529, 19.718], [-0.328, 6.524, 19.726], [-0.42, 1.353, 19.718], [-2.718, 5.328, 19.725], [3.466, 2.582, 21.756], [1.146, 6.58, 21.789], [1.187, 1.267, 21.759], [-1.112, 5.276, 21.777], [-3.497, 6.684, 21.762], [-1.214, 2.726, 21.763], [-1.133, 7.895, 21.756], [1.193, 3.916, 21.756]]}}], "notes_on_the_results": {"notes": ["the chemical potentials given are in the middle of the range that the two crystals allow; the search could add or remove atoms at those, as if from a reservoir, and the interface energy includes what that gained; had the two crystals been their only source, with pure elements left over, the same cells would give about 2.1 J/m², or less if those elements reacted in turn"]}, "run_times": ["structure search with the learned potential PET-MAD, 5 runs (104 to 257 atoms): 458 to 1,156 s each on 16 vCPUs (AMD EPYC, Intel Xeon).", "r²SCAN relaxation in our DFT code, 4 runs (104 to 208 atoms): 103 to 731 s each on 16 vCPUs (AMD EPYC).", "r²SCAN single point in our DFT code (189 atoms): 1,441 s on 16 vCPUs (AMD EPYC).", "r²SCAN single point in our DFT code, 3 runs (104 to 208 atoms): 68 to 250 s each on 16 vCPUs (AMD EPYC)."]}